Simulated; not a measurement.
{"formula": "Pu4Fe3Al16", "space_group": "P4/mmm", "property": "vacancy", "of": {"defect": "Pu vacancy", "charge": 0}, "method": {"name": "r²SCAN supercell, relaxed in a fixed cell", "program": "dft", "known_error": "In 25 pure metals the vacancy's energy was 0.3 eV from the measured one on average and up to 1.1 eV off; no alloy or metallic compound was checked, and of magnetic compounds only two oxides, whose O vacancies were 0.3 and 0.9 eV too high."}, "notes": ["It is in a ferrimagnetic supercell of 92 atoms that repeats every 12.1 Å.", "In the compound the chemical potential of Pu is at most its element's, and wherever it is lower, the vacancy costs less by as much.", "The values leave out spin–orbit coupling.", "The remaining notes are on the crystal's structure and ground state.", "r²SCAN puts the magnetic metals Cr, Fe and Co too low in energy beside many of their compounds, so one that has been made can seem unstable, most of all where that element is among its competing phases.", "A partly filled 5f shell has several states in r²SCAN, and a calculation can end in one that is up to 0.1 eV per atom above the lowest, with another gap and another ranking of the magnetic orders. In our tests, r²SCAN's volumes for metals with moments on plutonium ran from 6% too small to 10% too large.", "The ground state's moments on plutonium are the spins alone, without the orbital moments that spin–orbit coupling brings. The real moments on plutonium, and their order, may be quite different, and in many such metals they vanish.", "DFT can miss strong correlation in the 5f bands of plutonium, so the real states at the Fermi level may be quite different.", "r²SCAN can give a metal moments that are too large, or that the real one lacks, and can choose the wrong order."], "caution": "Some of these results are doubtful; see the notes after them.", "structure": {"cell": {"a": 6.048, "c": 11.167}, "sites": [["Pu", "4i", 0, 0.5, 0.1913], ["Fe", "1a", 0, 0, 0], ["Fe", "2e", 0, 0.5, 0.5], ["Al", "2g", 0, 0, 0.2116], ["Al", "2h", 0.5, 0.5, 0.1926], ["Al", "4j", 0.2754, 0.2754, 0], ["Al", "8r", 0.2517, 0.2517, 0.3809]], "relaxed_in": "r²SCAN", "starting_structure": "a calculated one from the Alexandria database"}, "values": {"formation_energy_with_its_atom_put_in_its_element_eV": 3.17, "the_same_with_no_atom_moved_eV": 3.61, "element_as": "distorted δ-Pu (space group I4/mmm, not its usual form, antiferromagnetic in r²SCAN, unlike the real metal)", "change_of_net_moment_muB": 5.4}, "ground_state": {"method": "r²SCAN", "program": "dft", "energy_above_hull_meV_per_atom": 19, "magnetic_order": "ferrimagnetic"}, "notes_on_the_results": {"notes": ["A magnetic order or a slight distortion makes its Pu atoms unlike, and this is the cheapest that was calculated.", "Relaxing moves the nearest atoms: 12 Al by 0.13 Å inwards on average; 1 Fe by 0.03 Å outwards.", "A learned potential (PET-OMat) gave DFT its first guesses, and found no other low minimum by pushing the atoms around this vacancy. Also relaxed: another Pu, 0.05 eV higher (its largest move is Al's 0.17 Å). That comparison is only on the relaxation's coarser k-points.", "The supercell may have ended in another state of the 5f electrons than the perfect crystal, which would shift this energy.", "The remaining notes are on the crystal's structure and ground state.", "In its magnetic order, a distortion shifts atoms by up to 0.01 Å, which is averaged out in the structure that is given."]}, "run_times": {"this_property": ["The learned potential PET-OMat, relaxations of a supercell with a vacancy (91 atoms, 2 defect positions): 43 s on 16 vCPUs (Intel Xeon).", "r²SCAN relaxation in a fixed cell, with its SCF unconverged, 2 runs (3×3×3 k-mesh, spin-polarised): 48 min (92 atoms) and 67 min (91 atoms, 3 steps) on 16 vCPUs.", "r²SCAN relaxation in a fixed cell, 2 runs (3×3×3 k-mesh, spin-polarised, 5 steps): 2.7 h (91 atoms) and 3.7 h (92 atoms) on 32 vCPUs (Intel Xeon).", "r²SCAN relaxation in a fixed cell (91 atoms, 3×3×3 k-mesh, spin-polarised, 6 steps): 85 min on 16 vCPUs (AMD EPYC).", "r²SCAN single point, 3 runs (spin-polarised): from 47 s (23 atoms, 108 k-points) to 2.9 h (91 atoms, 96 k-points) on 16 vCPUs, summing to 2.9 h.", "r²SCAN single point, 2 runs (91 atoms, 3×3×3 k-mesh, spin-polarised): 30 to 39 min each on 32 vCPUs (Intel Xeon).", "r²SCAN single point, with its SCF unconverged, 2 runs (91 atoms, 96 k-points, spin-polarised): 4.2 to 4.3 h each on 16 vCPUs (Intel Xeon).", "r²SCAN single point, out of memory, 2 runs (91 atoms, 96 k-points, spin-polarised): 3 s each on 32 vCPUs (Intel Xeon).", "r²SCAN single point, unfinished (91 atoms, 96 k-points, spin-polarised): 5.0 h on 16 vCPUs (Intel Xeon).", "Together these used 556 vCPU-hours.", "Its runs, timed or not, include those on the perfect crystal, but not any shared ones behind its element's energy."]}}